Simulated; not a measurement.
{"formula": "Zr5Ti4Ir4", "space_group": "I4/m", "property": "Bader charges", "method": {"name": "r²SCAN, with Bader's analysis of an all-electron density by linearised augmented plane waves (LAPW), on the structure that was relaxed by PAW", "program": "The DFT code, after a first analysis in the DFT code", "known_error": "LAPW is used since a first analysis by PAW showed a very flat density between the atoms. There a small change of the density can create, remove or multiply the electrons outside the atoms, and the DFT code warns that even a small error or strain can change an atom's charge by over 1 e. We give no figure for LAPW's own error, and these values are for one functional, one volume and one k-mesh, and for its default basis. A larger basis can still change or remove a faint maximum."}, "notes": ["Sites are numbered by element in the order of the structure's list, and are given only where an element's atoms differ by 0.05 e or more.", "A Bader charge is not an oxidation state: in a salt it's usually smaller, and in an alloy it also counts how the atoms share the space.", "Our own script averages the atoms' charges, and gives any maximum of the density on a bond between two like atoms of a non-metal or metalloid to those atoms.", "Electrons between the atoms, as in an electride, count as an atom's unless the density has a maximum there.", "The values leave out spin–orbit coupling."], "values": {"mean_charges_e": {"Zr": 1.4, "Ti": 1.11, "Ir": -2.84}, "charges_of_unlike_sites_e": {"Zr1": 1.1, "Zr2": 1.48}, "mean_basin_volumes_Å3": {"Zr": 15.8, "Ti": 11.4, "Ir": 29.7}, "electrons_outside_the_atoms_per_formula_unit": 0.1}, "structure": {"cell": {"a": 10.644, "c": 4.312}, "sites": [["Zr", "2a", 0, 0, 0], ["Zr", "8h", 0.3078, 0.3699, 0], ["Ti", "8h", 0.1017, 0.5817, 0], ["Ir", "8h", 0.0795, 0.2601, 0]], "relaxed_in": "r²SCAN", "starting_structure": "a calculated one from the Alexandria database"}, "ground_state": {"method": "r²SCAN", "program": "dft", "energy_above_hull_meV_per_atom": 69, "magnetic_order": "none"}, "notes_on_the_results": {"notes": ["The density has maxima away from the nuclei, whose 0.10 electrons per formula unit belong to no atom.", "Those maxima are faint: on the way to a nearby nucleus the density falls by at most 0.19%. The charges of a formula unit's atoms add up to the electrons outside the atoms, and so depend on them too.", "A run by PAW on the same build, with a cutoff of 700 eV, has 0.10 electrons per formula unit outside the atoms, and the same charges within 0.01 e."]}, "run_times": {"this_property": ["r²SCAN single point with Bader charges (13 atoms, 375 k-points): 12 s on 16 vCPUs (AMD EPYC).", "r²SCAN all-electron LAPW single point with Bader charges (13 atoms, 375 k-points): 7.4 min on 4 vCPUs (Intel Xeon).", "r²SCAN single point with Bader charges (13 atoms, 375 k-points, 700 eV cutoff): 67 s on 4 vCPUs (Intel Xeon).", "Together these used 37 vCPU-minutes."]}}